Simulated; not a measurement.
{"formula": "TiTaMoCo", "space_group": "F-43m", "property": "magnetic moments under pressure", "method": {"name": "r²SCAN, from cells of slightly less and more volume with the shape and atoms relaxed, at 0 K", "program": "dft", "known_error": "In our tests of r²SCAN on three strongly magnetic metals, the net moment's fall with pressure was within 12% of the measured one in two of them, but three times too small in YFe₂, and in 29 crystals whose d ln m/d ln V was 1 or more, another meta-GGA found no magnetic order in half, and typically differed by a factor of two in the rest."}, "notes": ["The values leave out spin–orbit coupling.", "The remaining notes are on the crystal's structure and ground state.", "r²SCAN puts the magnetic metals Cr, Fe and Co too low in energy beside many of their compounds, so one that has been made can seem unstable, most of all where that element is among its competing phases.", "r²SCAN can give a metal moments that are too large, or that the real one lacks, and can choose the wrong order."], "structure": {"cell": {"a": 6.203}, "sites": [["Ti", "4a", 0, 0, 0], ["Ta", "4b", 0.5, 0.5, 0.5], ["Mo", "4c", 0.25, 0.25, 0.25], ["Co", "4d", 0.75, 0.75, 0.75]], "relaxed_in": "r²SCAN", "starting_structure": "a calculated one from the Alexandria database"}, "values": {"log_moment_slope_with_log_volume": 2.71, "hydrostatic_bulk_modulus_GPa": 197}, "ground_state": {"method": "r²SCAN", "program": "dft", "energy_above_hull_meV_per_atom": 94, "magnetic_order": "antiferromagnetic"}, "notes_on_the_results": {"notes": ["With 2% less and more volume (steps of 0.02 in ln V), and the shape and atoms relaxed, in the same magnetic order, the pressure changes by +4.09 and −3.77 GPa, which is a bulk modulus of 197 GPa.", "The integral of the spin density's size, which is 0.41 μB per atom, changes by −5.54% when squeezed and by +5.28% when stretched, so d ln m/d ln V is 2.71."]}, "run_times": {"this_property": ["r²SCAN relaxation in a fixed cell, 5 runs (8 atoms, 720 k-points, spin-polarised, 1 step): 30 to 42 s each on 16 vCPUs (Intel Xeon), summing to 2.8 min."]}}